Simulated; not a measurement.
{"material": "amorphous SiO₂/largely crystalline HfO₂ with an oxide layer of 50% Ca and 50% Ga", "family": "dipole layers between amorphous silica and largely crystalline hafnia", "design": {"dopant": "Ca", "codopant": "Ga", "share": 50}, "added_cations_1e14_per_cm2": {"Ca": 3.63, "Ga": 3.63}, "method": "Learned potentials made this structure. NEP89 quenched the two films, and PET-MAD relaxed them, and then, with every mass set to 25 u, melted the middle of the stack at 5000 K, held it at 3200 K for 4.5 ps, cooled it to 1400 K in 9 ps and then to 100 K, and relaxed it. r²SCAN at 500 eV (PAW, Γ point, dipole correction) then relaxed it for up to 12 steps, towards 0.12 eV/Å. Atoms tagged 0 stayed where the potentials put them, and those tagged 2 moved as one body. The undoped stacks' and crystalline oxides' values were calculated beforehand in the DFT code, with the same PAW files. A threshold shift is the vacuum step of a blank, which is the same stack with a layer of HfO₂, less this stack's.", "check_against_measurements": "This method missed its check: for six elements, differences between mean shifts were 0.32 V off, where 0.25 was allowed and predicting no change gives 0.44. That supports a large change's direction, and not its size. The other quantities are unchecked. No measured shift was compared for Ca. No measured shift was compared for Ga.", "limits": "There is no silicon channel, gate metal or fixed charge, and the layer was put at the interface by hand. The potentials have no explicit long-range electrostatics. PET-MAD's energies favour large dipoles more than r²SCAN's do, so it probably exaggerates differences between layers. The slab's free faces can set its gap. The melt's height is fixed by an assumed volume for each oxide, which the added thickness mostly repeats.", "note": "This is one small glass. Its step scatters from glass to glass by 0.6 to 1.2 V, depending on the layer, so only the mean of many is a prediction. A state's shares are as the DFT code divides it among the atoms, and another division would give other shares.", "zero_of_the_shifts": "The blank only adds HfO₂ to HfO₂, which should shift nothing, yet its vacuum step lies 0.26 ± 0.05 V from that of the stack with no layer, for an unknown cause. So the zero of these shifts is unsure by about that much, and those from the blank were mostly more negative than the measured ones.", "threshold_shift_of_all_cells_V": {"mean": -0.454, "standard_error": 0.081, "cells": 127, "mean_from_the_stack_with_no_layer": -0.193}, "r2SCAN": {"vacuum_step_hafnia_less_silica_eV": -0.747, "slab_gap_eV": 4.078, "highest_filled_state_shares": {"O": 0.95, "Si": 0.0, "Hf": 0.05, "Ga": 0.0, "Ca": 0.0}, "lowest_empty_state_shares": {"O": 0.59, "Si": 0.09, "Hf": 0.06, "Ga": 0.2, "Ca": 0.06}, "threshold_shift_V": -0.87, "largest_force_left_eV_per_angstrom": 0.067, "dopants": {"Ca": {"effective_coordination_number": 4.43, "oxygen_bond_angstrom": 2.33, "share_of_its_oxygens_on_Si": 0.72, "share_of_its_oxygens_on_Hf": 0.56}, "Ga": {"effective_coordination_number": 4.35, "oxygen_bond_angstrom": 1.898, "share_of_its_oxygens_on_Si": 0.47, "share_of_its_oxygens_on_Hf": 0.53}}, "Si_O_Si_bridges": 39, "oxygens_on_one_Si": 18, "O_O_bonds": 0}, "structure_from_the_learned_potentials": {"cell_angstrom": [10.5, 10.5, 28.0], "elements": "O O O O Si O Si O O O O O Si O O Si Si Si O Si Si O O O Si O Si O O Si O O O Si O O O O O Si Si O O Si O O O O O Si Si O O O O O O Si Si O Si O O O Si Si O O Si O O Si O O Hf Hf O O O O O O O O O Hf Hf O Hf O Hf Hf Hf Hf O O Hf O Hf O O O O O O O O Hf Hf O Hf Hf Hf O O O Hf O O O O O O Hf O Hf O O O O O O Hf Hf O O O Hf O O O O Hf Hf Ga O O O Ga Ca O O Ca O Ga O O Ca Ga Ca O O", "tags": "101100001101111010111001000011101101111100010001011101000000111001010010112112121122211212111222212212111212222211222221211211111212212111122212111111111111111111", "positions_angstrom": [[4.214, 7.915, 10.153], [8.443, 6.073, 7.542], [5.96, 4.465, 11.922], [4.902, 10.216, 11.378], [9.724, 2.888, 8.023], [2.887, 0.908, 7.728], [4.263, 3.494, 6.695], [10.034, 6.24, 5.532], [0.737, 8.852, 9.938], [9.87, 2.53, 15.053], [4.219, 4.968, 6.028], [9.824, 6.621, 9.915], [3.573, 1.78, 8.95], [5.767, 7.925, 12.394], [9.555, 0.997, 11.708], [7.697, 0.242, 5.553], [6.678, 0.71, 15.077], [8.454, 5.959, 5.908], [7.037, 1.308, 10.874], [4.353, 4.771, 11.966], [4.499, 5.956, 14.766], [3.634, 6.554, 7.89], [2.22, 6.694, 5.726], [7.293, 0.183, 16.487], [1.938, 1.7, 6.641], [7.77, 4.581, 5.318], [6.352, 8.117, 5.812], [4.83, 7.526, 5.668], [7.695, 5.184, 9.913], [5.9, 0.364, 10.259], [8.354, 3.329, 11.598], [3.028, 2.708, 5.939], [8.926, 8.873, 8.717], [8.982, 5.576, 8.993], [8.655, 2.882, 6.836], [9.186, 2.0, 9.32], [3.163, 8.741, 12.471], [10.192, 7.38, 17.078], [4.07, 5.355, 10.47], [8.53, 1.91, 10.836], [7.491, 9.409, 8.196], [9.236, 10.458, 5.109], [0.541, 7.594, 7.627], [10.489, 3.986, 15.344], [6.641, 9.567, 5.08], [3.904, 3.24, 8.288], [10.012, 4.357, 8.658], [6.668, 9.653, 9.541], [6.643, 8.289, 7.395], [3.535, 6.568, 9.523], [7.533, 4.769, 11.498], [1.12, 4.305, 14.253], [7.672, 0.173, 7.187], [0.768, 7.179, 12.084], [0.144, 10.117, 7.394], [0.609, 8.67, 5.225], [5.844, 3.1, 6.524], [0.024, 8.908, 8.475], [0.727, 7.261, 6.026], [7.322, 1.73, 5.001], [0.699, 7.221, 10.491], [2.657, 1.765, 10.221], [1.95, 6.522, 9.82], [1.306, 0.767, 5.469], [0.179, 10.134, 5.764], [4.568, 8.613, 11.589], [0.671, 2.4, 7.442], [3.769, 5.952, 13.148], [3.73, 6.478, 6.293], [7.495, 7.1, 5.266], [5.051, 1.15, 9.174], [7.357, 3.101, 5.907], [4.296, 7.059, 17.681], [1.241, 7.307, 14.706], [7.553, 7.198, 22.571], [1.053, 3.703, 18.823], [7.676, 6.87, 17.775], [8.701, 1.948, 22.999], [4.584, 7.589, 15.013], [9.027, 3.699, 21.186], [6.009, 8.708, 17.169], [10.352, 8.984, 19.428], [3.451, 5.444, 22.997], [1.053, 3.695, 20.993], [1.014, 8.947, 22.952], [9.377, 0.261, 18.801], [8.074, 8.742, 16.803], [8.702, 8.946, 22.999], [6.544, 3.305, 18.915], [6.302, 3.7, 20.987], [0.946, 8.865, 15.946], [4.129, 2.087, 16.727], [0.928, 7.357, 18.825], [7.553, 3.698, 22.573], [3.457, 8.952, 22.996], [6.26, 8.949, 22.94], [4.893, 8.95, 21.466], [0.318, 4.138, 16.957], [10.144, 8.948, 21.477], [3.456, 1.948, 22.995], [5.685, 10.098, 14.391], [3.772, 3.698, 21.178], [7.657, 1.528, 18.852], [3.481, 5.258, 15.8], [9.836, 10.013, 17.012], [3.777, 7.199, 21.186], [5.248, 3.668, 17.38], [4.892, 1.95, 21.466], [7.556, 0.197, 22.572], [1.012, 1.95, 22.954], [10.144, 1.949, 21.478], [2.306, 3.697, 22.576], [6.09, 0.071, 18.603], [10.408, 9.734, 14.379], [9.025, 7.201, 21.181], [6.256, 5.449, 22.943], [2.306, 7.198, 22.577], [6.303, 7.197, 20.985], [1.055, 7.201, 20.992], [5.309, 5.368, 19.302], [3.776, 0.201, 21.179], [2.139, 5.563, 18.825], [4.418, 0.203, 17.289], [2.311, 0.198, 22.578], [3.064, 2.122, 15.101], [5.965, 7.323, 18.791], [7.857, 1.134, 14.042], [10.413, 2.017, 19.265], [5.133, 1.845, 19.281], [1.008, 5.452, 22.944], [2.104, 8.418, 17.681], [8.698, 5.451, 22.996], [4.89, 5.448, 21.468], [3.803, 5.115, 17.78], [6.26, 1.951, 22.94], [5.063, 9.005, 19.448], [10.169, 5.462, 19.209], [9.122, 5.517, 17.409], [7.808, 9.412, 18.816], [9.029, 0.198, 21.187], [1.055, 0.197, 20.997], [6.304, 0.197, 20.986], [9.884, 0.99, 13.769], [10.14, 5.451, 21.472], [4.005, 8.77, 16.751], [7.95, 4.049, 17.773], [2.74, 3.143, 17.942], [9.249, 5.094, 15.322], [2.268, 7.297, 13.232], [9.511, 6.904, 13.779], [3.542, 3.493, 12.472], [5.805, 2.041, 15.393], [1.209, 0.516, 11.023], [7.797, 8.092, 14.899], [2.258, 2.993, 13.681], [2.754, 9.55, 15.516], [8.193, 5.664, 12.604], [3.514, 0.226, 13.824], [6.127, 8.293, 14.163], [7.336, 3.734, 14.513], [1.368, 1.433, 13.106], [5.922, 5.318, 14.661]]}, "structure_after_r2SCAN": {"cell_angstrom": [10.5, 10.5, 28.0], "elements": "O O O O Si O Si O O O O O Si O O Si Si Si O Si Si O O O Si O Si O O Si O O O Si O O O O O Si Si O O Si O O O O O Si Si O O O O O O Si Si O Si O O O Si Si O O Si O O Si O O Hf Hf O O O O O O O O O Hf Hf O Hf O Hf Hf Hf Hf O O Hf O Hf O O O O O O O O Hf Hf O Hf Hf Hf O O O Hf O O O O O O Hf O Hf O O O O O O Hf Hf O O O Hf O O O O Hf Hf Ga O O O Ga Ca O O Ca O Ga O O Ca Ga Ca O O", "tags": "101100001101111010111001000011101101111100010001011101000000111001010010112112121122211212111222212212111212222211222221211211111212212111122212111111111111111111", "positions_angstrom": [[4.261, 8.03, 10.064], [8.443, 6.073, 7.542], [6.122, 4.531, 11.932], [4.941, 10.347, 11.318], [9.724, 2.888, 8.023], [2.887, 0.908, 7.728], [4.263, 3.494, 6.695], [10.034, 6.24, 5.532], [0.785, 8.854, 9.907], [10.069, 2.825, 14.9], [4.219, 4.968, 6.028], [9.917, 6.623, 9.888], [3.623, 1.766, 8.932], [5.888, 8.081, 12.256], [9.681, 1.036, 11.641], [7.697, 0.242, 5.553], [6.867, 0.956, 14.877], [8.454, 5.959, 5.908], [7.105, 1.38, 10.861], [4.537, 4.876, 11.897], [4.722, 6.205, 14.635], [3.634, 6.554, 7.89], [2.22, 6.694, 5.726], [7.525, 0.457, 16.277], [1.938, 1.7, 6.641], [7.77, 4.581, 5.318], [6.352, 8.117, 5.812], [4.83, 7.526, 5.668], [7.74, 5.27, 9.917], [5.974, 0.456, 10.214], [8.517, 3.388, 11.506], [3.028, 2.708, 5.939], [8.927, 8.857, 8.712], [9.02, 5.602, 8.985], [8.655, 2.882, 6.836], [9.193, 1.968, 9.268], [3.238, 8.856, 12.361], [10.47, 7.682, 16.918], [4.292, 5.458, 10.398], [8.62, 1.941, 10.807], [7.491, 9.409, 8.196], [9.236, 10.458, 5.109], [0.541, 7.594, 7.627], [10.732, 4.264, 15.18], [6.641, 9.567, 5.08], [3.904, 3.24, 8.288], [10.012, 4.357, 8.658], [6.711, 9.696, 9.553], [6.643, 8.289, 7.395], [3.628, 6.632, 9.506], [7.685, 4.816, 11.496], [1.345, 4.567, 14.064], [7.672, 0.173, 7.187], [0.88, 7.248, 12.048], [0.144, 10.117, 7.394], [0.609, 8.67, 5.225], [5.844, 3.1, 6.524], [0.024, 8.908, 8.475], [0.727, 7.261, 6.026], [7.322, 1.73, 5.001], [0.785, 7.231, 10.46], [2.768, 1.691, 10.24], [2.06, 6.517, 9.859], [1.306, 0.767, 5.469], [0.179, 10.134, 5.764], [4.644, 8.731, 11.494], [0.671, 2.4, 7.442], [3.966, 6.083, 13.039], [3.73, 6.478, 6.293], [7.495, 7.1, 5.266], [5.138, 1.193, 9.081], [7.357, 3.101, 5.907], [4.595, 7.318, 17.485], [1.436, 7.503, 14.625], [7.904, 7.492, 22.358], [1.351, 3.993, 18.632], [7.969, 7.166, 17.564], [9.052, 2.242, 22.786], [4.74, 7.842, 14.833], [9.378, 3.993, 20.973], [6.283, 8.973, 16.952], [10.67, 9.278, 19.213], [3.802, 5.738, 22.784], [1.404, 3.989, 20.78], [1.365, 9.241, 22.739], [9.68, 0.556, 18.608], [8.351, 9.036, 16.588], [9.053, 9.24, 22.786], [6.844, 3.598, 18.689], [6.653, 3.994, 20.774], [1.196, 9.128, 15.761], [4.355, 2.339, 16.557], [1.24, 7.644, 18.633], [7.904, 3.992, 22.36], [3.808, 9.245, 22.782], [6.612, 9.243, 22.727], [5.244, 9.244, 21.253], [0.605, 4.416, 16.775], [10.496, 9.242, 21.264], [3.807, 2.242, 22.782], [5.906, 10.326, 14.187], [4.123, 3.992, 20.965], [7.963, 1.832, 18.611], [3.713, 5.484, 15.654], [10.115, 10.324, 16.804], [4.128, 7.493, 20.973], [5.53, 3.916, 17.16], [5.243, 2.244, 21.253], [7.907, 0.491, 22.359], [1.363, 2.244, 22.741], [10.495, 2.243, 21.265], [2.657, 3.991, 22.363], [6.386, 0.362, 18.39], [10.582, 9.919, 14.202], [9.376, 7.495, 20.968], [6.607, 5.743, 22.73], [2.657, 7.492, 22.364], [6.654, 7.491, 20.772], [1.406, 7.495, 20.779], [5.651, 5.635, 19.087], [4.127, 0.495, 20.966], [2.438, 5.849, 18.633], [4.676, 0.458, 17.108], [2.662, 0.492, 22.365], [3.236, 2.341, 14.969], [6.266, 7.609, 18.573], [8.044, 1.423, 13.872], [10.728, 2.304, 19.057], [5.444, 2.137, 19.064], [1.36, 5.746, 22.731], [2.412, 8.699, 17.49], [9.05, 5.745, 22.783], [5.241, 5.742, 21.255], [4.105, 5.38, 17.614], [6.611, 2.245, 22.726], [5.379, 9.294, 19.235], [10.466, 5.745, 19.017], [9.419, 5.823, 17.242], [8.108, 9.707, 18.582], [9.38, 0.492, 20.974], [1.406, 0.491, 20.784], [6.655, 0.491, 20.773], [10.056, 1.209, 13.681], [10.491, 5.745, 21.259], [4.238, 9.048, 16.576], [8.192, 4.355, 17.468], [3.029, 3.417, 17.782], [9.528, 5.401, 15.18], [2.418, 7.385, 13.146], [9.65, 7.122, 13.638], [3.696, 3.6, 12.336], [5.97, 2.268, 15.186], [1.348, 0.426, 11.08], [7.997, 8.36, 14.701], [2.402, 3.176, 13.549], [2.988, 9.83, 15.317], [8.386, 5.701, 12.584], [3.766, 0.495, 13.622], [6.31, 8.505, 14.006], [7.566, 4.018, 14.635], [1.496, 1.63, 13.008], [6.183, 5.657, 14.578]]}, "run_times": ["melt and quench of 2 cells with the learned potential PET-MAD, 64 runs (162 atoms): 1,924 to 5,153 s each on 4 vCPUs (AMD EPYC, Intel Xeon).", "r²SCAN relaxation, 127 runs (162 atoms): 104 to 951 s each on 16 vCPUs (AMD EPYC, Intel Xeon).", "HSE06 single point, 4 runs (162 atoms): 453 to 1,264 s each on 16 vCPUs (AMD EPYC, Intel Xeon)."]}